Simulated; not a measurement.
{"formula": "Ag2VF7", "space_group": "C2/c", "property": "elastic stiffness", "method": {"name": "r²SCAN, from the stresses under small strains with the atoms relaxed, at 0 K", "program": "dft", "known_error": "In our tests of r²SCAN on semiconductors and insulators without moments, the bulk modulus was typically 6% from the measured one (167 crystals), and the shear modulus 4%, mostly too high (57). The strained cells have tetrahedra with Blöchl's correction."}, "notes": ["The remaining notes are on the crystal's structure and ground state.", "r²SCAN puts Cu's and Ag's filled d levels too high, so such a compound's gap is typically 1 to 2 eV too narrow, and can close."], "caution": "Some of these results are doubtful; see the notes after them.", "values": {"bulk_modulus_GPa": null, "shear_modulus_GPa": null, "young_modulus_GPa": null, "poisson_ratio": null, "elastically_stable": null, "elastic_constants_GPa": null, "density_g_per_cm3": 4.76}, "structure": {"cell": {"a": 11.578, "b": 7.918, "c": 7.914, "beta": 129.83}, "sites": [["Ag", "8f", 0.2009, 0.1248, 0.3415], ["V", "4e", 0, 0.7357, 0.25], ["F", "4e", 0, 0.2479, 0.25], ["F", "8f", 0.1032, 0.0974, 0.9542], ["F", "8f", 0.1044, 0.4192, 0.9598], ["F", "8f", 0.1351, 0.2516, 0.7105]], "relaxed_in": "r²SCAN", "starting_structure": "a calculated one from the Alexandria database"}, "ground_state": {"method": "r²SCAN", "program": "dft", "energy_above_hull_meV_per_atom": 56, "magnetic_order": "none"}, "notes_on_the_results": {"notes": ["A strain of about 1% moves atoms by up to 0.66 Å, too far for the stresses to be taken as linear in it, so there are no reliable elastic constants. The crystal is very soft along that motion, or unstable. Atoms of the site F4, counting that element's sites in the structure's order, move furthest, one of them roughly along b, under the strain ε₂ = −1%, ε₄ = +1.5% (x along a and y in the plane of a and b).", "A linear fit to the stresses all the same gives, in GPa, C₁₁ = 57.5, C₁₂ = 26.4, C₁₃ = 18.8, C₂₂ = 29.8, C₂₃ = 23.4, C₃₃ = 46.8, C₄₄ = −34.5, C₅₅ = 13.6, C₆₆ = −25.4, C₁₅ = 12.0, C₂₅ = 1.2, C₃₅ = 4.0, C₄₆ = −38.7 (atoms relaxed under strains of about 1%, x along a and y in the plane of a and b). By those the crystal would be mechanically unstable, but such a fit can't show that it is. These numbers may be far off, and don't count as results."]}, "run_times": {"this_property": ["r²SCAN relaxation in a fixed cell for the elastic constants, 8 runs (20 atoms, 9×9×9 k-mesh): from 22 s (4 steps) to 3.0 min (12 steps) on 16 vCPUs, summing to 13 min."]}}